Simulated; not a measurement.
{"formula": "Mg6NiFeO8", "space_group": "Pmmm", "property": "magnetic ordering temperature, exchange couplings and magnons", "method": {"name": "r²SCAN linear response, with a classical Monte Carlo", "program": "The DFT code and UppASD 6.0.2", "known_error": "On insulators it came within a fifth of the measured ordering temperature for 10 of 16 in our first test, but within a quarter for only 3 of 11 in a second, where it gave 0.5 to 5 times the measured one."}, "notes": ["The spins are turned slightly, with all the electrons free to relax, and the energy is mapped on E = −Σ J e·e over pairs of unit vectors, so a positive J favours parallel spins.", "The magnons are from linear spin-wave theory without anisotropy.", "The response is on a k-mesh of 108 points, with 332 empty bands and a smearing of 0.05 eV.", "The response leaves out the U with which the crystal was relaxed.", "The Curie–Weiss temperature is much rougher than an ordering temperature, and can have the wrong sign where couplings compete.", "A coupling's neighbours are the number of such pairs that an atom of its first site has, on average.", "For Cr, Mn, Fe and Ni, r²SCAN's couplings are about 1.1 to 1.7 times too strong (judging by Alaei et al., arXiv:2504.15764). Classical spins order too low, which partly hides that in the temperature.", "The remaining notes are on the crystal's structure and ground state.", "In our tests on oxides, the gap in r²SCAN with a U missed measured ones by 0.5 eV on average, and was about as often too wide as too narrow.", "r²SCAN+U can choose the wrong magnetic order, or give one to a crystal that really has none.", "With a U, an order of the d orbitals can distort a crystal far more than it really does."], "caution": "The crystal's structure or ground state is in some doubt; see the notes after the results.", "structure": {"cell": {"a": 4.19, "b": 4.235, "c": 8.469}, "sites": [["Mg", "1a", 0, 0, 0], ["Mg", "1c", 0, 0, 0.5], ["Mg", "2r", 0, 0.5, 0.2456], ["Mg", "2s", 0.5, 0, 0.2488], ["Ni", "1f", 0.5, 0.5, 0], ["Fe", "1h", 0.5, 0.5, 0.5], ["O", "1b", 0.5, 0, 0], ["O", "1d", 0.5, 0, 0.5], ["O", "1e", 0, 0.5, 0], ["O", "1g", 0, 0.5, 0.5], ["O", "2q", 0, 0, 0.2504], ["O", "2t", 0.5, 0.5, 0.2443]], "relaxed_in": "r²SCAN+U (U = 2.4 eV on Ni and 2.5 eV on Fe)", "starting_structure": "a calculated one from the Alexandria database"}, "values": {"neel_temperature_K": 417, "mean_field_temperature_K": 586, "curie_weiss_temperature_K": -490, "model_keeps_the_order": true, "magnon_bandwidth_meV": 189, "fastest_magnon_speed_km_per_s": 36, "mean_spins_with_what_they_induce_μB": {"Ni": 1.81, "Fe": 3.85}, "chief_couplings": [{"pair": "Ni–Ni", "distance_Å": 4.19, "neighbours": 2, "spins": "opposed", "J_meV": -29.8}, {"pair": "Ni–Ni", "distance_Å": 4.23, "neighbours": 2, "spins": "opposed", "J_meV": -29.9}, {"pair": "Fe–Fe", "distance_Å": 4.19, "neighbours": 2, "spins": "opposed", "J_meV": -24.4}, {"pair": "Fe–Fe", "distance_Å": 4.23, "neighbours": 2, "spins": "opposed", "J_meV": -17.7}, {"pair": "Ni–Fe", "distance_Å": 4.23, "neighbours": 2, "spins": "opposed", "J_meV": -23.3}, {"pair": "Ni–Fe", "distance_Å": 5.99, "neighbours": 4, "spins": "parallel", "J_meV": -0.38}]}, "ground_state": {"method": "r²SCAN+U", "program": "dft", "energy_above_hull_meV_per_atom": 18, "magnetic_order": "antiferromagnetic"}, "notes_on_the_results": {"notes": ["In this calculation it is an insulator.", "All of one atom's couplings add up to: Ni +166, Fe +131 meV. In such a sum each counts as positive where it favours this order. The model fades them out between 7 and 14 Å, and each sum is of the faded ones, though the chief couplings are given whole. In the model, parallel spins lie 148 meV per spin above this order, with the structure held.", "In the model this order is stable against every small turn, so no spiral, canting or other order lies lower.", "With the same couplings, quantum spins that all had one S would have mean-field and Curie–Weiss temperatures (S + 1)/S times as large as these classical ones. But the model's moments differ in size, and if the real spins do too, no such factor holds.", "The remaining notes are on the crystal's structure and ground state.", "The crystal's structure is within 0.1 Å of space group P4/mmm.", "The crystal's relaxation began in space group P4/mmm with 16 atoms in the primitive cell, and didn't keep that symmetry.", "The lowest calculated mixture of competing phases rests on the fitted energy of Ni, with which that metal's compounds are usually off by 0.1 eV for each of its atoms, and seldom by over 0.3. Alloys and other metal-rich compounds of Ni are left out in r²SCAN+U, and one of them might lower the mixture."]}, "run_times": {"this_property": ["r²SCAN single point (32 atoms, 72 k-points, spin-polarised, light settings): 51 s on 16 vCPUs (AMD EPYC).", "r²SCAN single point with exchange couplings (32 atoms, 108 k-points, spin-polarised): 38 min on 16 vCPUs (AMD EPYC).", "UppASD, classical Heisenberg Monte Carlo temperature scan with the model's ground state and spin waves (4 spins and 308 couplings per cell, supercells of some thousands of spins): 19 s on 16 vCPUs (AMD EPYC).", "Together these used 11 vCPU-hours."]}}